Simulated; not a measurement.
{"formula": "C3H10CdCl2O2S", "space_group": "Pna2_1", "property": "band gap", "method": {"name": "HSE06, without phonons or spin–orbit coupling, but for the values that name the coupling", "program": "dft", "known_error": "In our tests on crystals other than halides to which it gave 4 to 6 eV, HSE06 missed 14 measured band gaps by 0.4 eV on average, nearly always too narrow, and 28 edges of absorption by as much, either way."}, "values": {"band_gap_eV": 5.68, "gap_type": "direct", "valence_top_at": "Γ", "conduction_bottom_at": "Γ", "least_direct_gap_eV": 5.68, "band_gap_with_spin_orbit_eV": 5.68}, "structure": {"cell": {"a": 8.272, "b": 14.225, "c": 7.464}, "sites": [["Cd", "4a", -0.0015, 0.0002, 0.0023], ["H", "4a", 0.0231, 0.5169, 0.3178], ["H", "4a", 0.0705, 0.7657, 0.4943], ["H", "4a", 0.0067, 0.69, 0.3143], ["H", "4a", 0.0945, 0.4899, 0.018], ["H", "4a", 0.092, 0.446, 0.5013], ["H", "4a", 0.1044, 0.3064, 1.0205], ["H", "4a", 0.0571, 0.2295, 0.528], ["H", "4a", 0.2002, 0.1133, 0.7113], ["H", "4a", 0.2115, 0.2039, 0.3704], ["H", "4a", 0.2363, 0.7528, 0.0818], ["C", "4a", 0.0151, 0.6989, 0.4592], ["C", "4a", 0.0274, 0.5096, 0.4628], ["C", "4a", 0.1817, 0.205, 0.5124], ["O", "4a", 0.1999, 0.1111, 0.5794], ["O", "4a", 0.2046, 0.1114, 0.9452], ["S", "4a", 0.1364, 0.6074, 0.5517], ["Cl", "4a", 0.1324, 0.8968, 0.7527], ["Cl", "4a", 0.1678, 0.9193, 0.2541]], "relaxed_in": "r²SCAN+rVV10", "starting_structure": "a measured one from the Crystallography Open Database"}, "ground_state": {"method": "r²SCAN+rVV10", "program": "dft", "energy_above_hull_meV_per_atom": 116, "band_gap_eV": 4.7, "magnetic_order": "none"}, "notes_on_the_results": {"notes": ["Spin–orbit coupling doesn't change the gap in r²SCAN on this structure, and so is taken not to change HSE06's."]}, "run_times": {"this_property": ["HSE06 single point with band energies (76 atoms, 8 k-points, bands at 4 k-points): 53 s on 32 vCPUs (AMD EPYC).", "r²SCAN single point, 2 runs (76 atoms): 18 s (18 k-points) and 30 s (48 k-points) on 16 vCPUs (AMD EPYC).", "r²SCAN single point with band energies, 2 runs (76 atoms, 18 k-points): 26 s (bands at 8 k-points) and 39 s (bands at 22 k-points) on 16 vCPUs (AMD EPYC).", "r²SCAN+SOC single point with band energies (76 atoms, 18 k-points, with a search for the band edges over many further k-points): 9.2 min on 16 vCPUs (Intel Xeon).", "Together these used 3.4 vCPU-hours.", "Of these, the runs added for a study of the band edges with spin–orbit coupling (methods run: r²SCAN, r²SCAN+SOC) used 3.0 vCPU-hours.", "A calculation may also rest on runs that weren't added for it."]}}